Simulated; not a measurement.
{"formula": "K2AgCl2F2", "space_group": "Cmce", "property": "Bader charges", "method": {"name": "r²SCAN, with Bader's analysis of the density", "program": "our DFT code", "known_error": "In our tests on over 100 crystals, our DFT code's and VASP's mean charges of an element differed by 0.01 e in the median, and by about 0.3 e at most, in perchlorates, where our DFT code's match a calculation with all the electrons."}, "notes": ["A Bader charge is not an oxidation state: in a salt it's usually smaller, and in an alloy it also counts how the atoms share the space.", "Our own script averages the atoms' charges, and gives any maximum of the density on a bond between two like atoms of a non-metal or metalloid to those atoms.", "The remaining notes are on the crystal's structure and ground state.", "r²SCAN can choose the wrong magnetic order, or give one to a crystal that really has none."], "caution": "The crystal's structure or ground state is in some doubt; see the notes after the results.", "structure": {"cell": {"a": 15.089, "b": 6.397, "c": 6.374}, "sites": [["K", "8d", 0.3772, 0, 0], ["Ag", "4a", 0, 0, 0], ["Cl", "8d", 0.1641, 0, 0], ["F", "8f", 0, 0.2126, 0.2539]], "relaxed_in": "r²SCAN", "starting_structure": "a calculated one, made by putting other elements into a structure from the Materials Project or the Crystallography Open Database and relaxing it with the learned potential PET-OMat"}, "values": {"mean_charges_e": {"K": 0.88, "Ag": 1.06, "Cl": -0.67, "F": -0.74}, "mean_basin_volumes_Å3": {"K": 20.2, "Ag": 15.1, "Cl": 34.4, "F": 14.7}}, "ground_state": {"method": "r²SCAN", "program": "our DFT code", "energy_above_hull_meV_per_atom": 0, "magnetic_order": "antiferromagnetic", "kind_of_order_is_decided_in_this_method": false}, "notes_on_the_results": {"notes": ["The remaining notes are on the crystal's structure and ground state.", "The magnetic order is undecided, since the lowest states are too close to rank with confidence.", "The gap depends on the order: in r²SCAN and on the same k-points, another state, with a net moment of 1.0 μB per formula unit, has a gap that is 0.07 eV narrower.", "Without a U, the gap in r²SCAN of a compound with moments on an open d shell can be several times too narrow."]}, "run_times": {"this_property": ["Our DFT code, r²SCAN single point with Bader charges (28 atoms, 64 k-points, spin-polarised): 59 s on 16 vCPUs (Intel Xeon)."]}}